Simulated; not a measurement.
{"formula": "Tl3ZrBr6", "space_group": "P2_1/c", "property": "Bader charges", "method": {"name": "r²SCAN+rVV10, with Bader's analysis of the density", "program": "our DFT code", "known_error": "In our tests on over 100 crystals, our DFT code's and VASP's mean charges of an element differed by 0.01 e in the median, and by about 0.3 e at most, in perchlorates, where our DFT code's match a calculation with all the electrons."}, "notes": ["A Bader charge is not an oxidation state: in a salt it's usually smaller, and in an alloy it also counts how the atoms share the space.", "Our own script averages the atoms' charges, and gives any maximum of the density on a bond between two like atoms of a non-metal or metalloid to those atoms.", "The values leave out spin–orbit coupling.", "The remaining notes are on the crystal's structure and ground state.", "Without a U, the gap in r²SCAN+rVV10 of a compound with moments on an open d shell can be several times too narrow.", "With spin–orbit coupling a gap in r²SCAN+rVV10 is usually too narrow, so it needn't be nearer the real one than the gap without.", "r²SCAN+rVV10 can choose the wrong magnetic order, or give one to a crystal that really has none."], "caution": "The crystal's structure or ground state is in some doubt; see the notes after the results.", "values": {"mean_charges_e": {"Tl": 0.69, "Zr": 1.92, "Br": -0.67}, "mean_basin_volumes_Å3": {"Tl": 31.5, "Zr": 15.0, "Br": 37.1}}, "structure": {"cell": {"a": 7.252, "b": 8.508, "c": 12.48, "beta": 120.29}, "sites": [["Tl", "2a", 0, 0, 0], ["Tl", "4e", 0.1895, 0.1016, 0.745], ["Zr", "2d", 0.5, 0, 0.5], ["Br", "4e", 0.1377, 0.1535, 0.4546], ["Br", "4e", 0.3001, 0.7202, 0.4335], ["Br", "4e", 0.4187, 0.0561, 0.267]], "relaxed_in": "r²SCAN+rVV10", "starting_structure": "a calculated one from the Alexandria database"}, "ground_state": {"method": "r²SCAN+rVV10", "program": "our DFT code", "energy_above_hull_meV_per_atom": 59, "magnetic_order": "ferromagnetic", "kind_of_order_is_decided_in_this_method": false}, "notes_on_the_results": {"notes": ["The remaining notes are on the crystal's structure and ground state.", "The magnetic order is undecided, since the lowest states are too close to rank with confidence. The spins lie 7.3 Å or more apart and hardly couple, so they would be paramagnetic at all but the lowest temperatures.", "The gap depends on the order: in r²SCAN+rVV10 and on the same k-points, another state, with opposed spins and no net moment, has a gap that is 0.12 eV wider."]}, "run_times": {"this_property": ["Our DFT code, r²SCAN+rVV10 single point with Bader charges (20 atoms, 72 k-points, spin-polarised): 2.3 min on 16 vCPUs (Intel Xeon)."]}}